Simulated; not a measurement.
{"property": "XPS core-level shifts at a defect", "host": "β-Ga₂O₃", "formula": "Ga2O3", "space_group": "C2/m", "defect": "S on a site of O next to a vacancy of O", "symbol": "S_O–v_O(0)", "charge": 0, "series": ["Core-level shifts of S in β-Ga₂O₃", "Core-level shifts of the host's atoms around a guest on a site of O next to a vacancy of O in β-Ga₂O₃"], "method": "Every value is calculated by DFT, and not measured, in the plane-wave PAW program VASP 6.6.1. The cell has 170 sites, on a lattice from r²SCAN in our DFT code, with one mean-value k-point, a cutoff of 410 eV, a finer grid for the density than usual and the PAW files Ga_d_GW, O and S_GW. The start is the lowest state of this charge in an earlier search of many sites, shapes and spins, in r²SCAN and HSE06. Its relaxation is in the meta-GGA r²SCAN, as a closed shell. That state's bonds, charges and core levels are used to choose at most three atoms, within 5.5 Å of the defect. On that structure, r²SCAN, the screened hybrid HSE06 and the GGA PBEsol give each one's binding energy as the difference of two total energies (ΔSCF), without and with a whole core hole. Its electron leaves the cell, the valence electrons relax, and the atoms and the other core electrons are held. The hole has no spin, and there is no spin–orbit coupling. Such an energy holds a constant of the PAW file, so only its shift is given, from a reference in the same supercell. Our own code aligns each cell with the perfect one by its far atoms' core levels, and takes out the potential of a charged defect's images, as Kumagai and Oba's point charges (Phys. Rev. B 89, 195205) in the crystal's calculated static permittivity. Bader charges are from critic2, with the smooth valence density summed in the whole density's basins, so they can differ from all-electron ones. The warm-ups start from neutral atoms' density, which in a charged cell draws a harmless warning from VASP's mixer (BRMIX).", "definitions": "A positive shift is to a higher binding energy. It's that between two peaks of one sample, with one Fermi level, in the limit of few defects. A defect that moves the Fermi level also moves all the peaks together, which isn't counted. A charged defect's own potential is counted, with no screening by free carriers or by a nearby defect of the other sign. The initial-state part is from the Kohn–Sham core level in the ground state, and the screening part is the rest, which is negative where the electrons screen the hole better than at the reference. The final state is the one that an SCF with a closed shell reached, and there are no satellites, widths or intensities. Few atoms lie beside a dilute defect, so a shift doesn't show that its peak could be seen. A small v is a vacancy.", "lab_check": "This method missed its lab check, whose mark was a mean miss of 25%. On 36 shifts of a host's atom with one or two known bonds changed, r²SCAN's mean miss was 0.63 eV, or 56% of the measured shifts' mean size (59% in HSE06 and 52% in PBEsol). Of the 34 that were measured at 0.3 eV or more, it gave 33 the right sign and 1 almost no shift, but it gave the smaller shift of Si–H in silicon the wrong sign. All are lines of O, C, Si, Ge or As, so no metal's line was checked, and none was measured at a lone defect in a bulk crystal. They are of the same bond at a surface, at an interface or in a film, where its strain, screening and charge differ. Our shift was too large in 13 of the 14 where our defect was charged (mostly O–H), and too small in 15 of the 22 where it was neutral. On 6 shifts between two forms of a guest, mostly in heavily doped or implanted samples, r²SCAN's mean miss was 2.55 eV (89%), with every sign right. Most of that miss is from two shifts in SiO₂ between forms of opposite charge, which it made about 2.5 times too large.", "known_error": "In our tests in r²SCAN, a cell about twice as large moved 35 shifts at 16 charged defects by a mean 0.02 eV (1.5% of their mean size) and at most 0.08, and 12 shifts at 6 neutral ones by a mean 0.04 eV (6%) and at most 0.15, at a deep defect in silicon. A cutoff of 600 eV with harder PAW files for the light elements moved 20 shifts by a mean 0.01 eV (0.7%). Like atoms' core levels in the perfect cells differ by up to 0.04 eV, and mostly by under 0.01, so a shift of under 0.1 eV means little. Searching 61 defects again, with three times the random moves, found a lower state at 7 of their 183 stable charges (4%).", "notes": ["In our tests on a few gas molecules, the frozen core of this PAW file for S made S 2p shifts about 6% larger than all-electron ΔSCF's in PySCF."], "lines": [{"line": "S 2p", "atom": "S1", "which": "the defect's own S", "neighbours_in_r²SCAN": "3 Ga at 2.23 to 2.27 Å and 4 O at 2.84 to 2.87 Å", "Bader_charge_in_r²SCAN_e": -0.97, "against": "the line of S_O(0) in the same crystal", "shift_eV": {"r²SCAN": -0.34, "HSE06": -0.35, "PBEsol": -0.31}, "agreement_between_methods": "The three methods agree on the sign. They span 0.04 eV, or 12% of their mean size.", "parts_in_r²SCAN_eV": {"initial_state": -0.22, "screening": -0.12}, "alignment_and_images_included_in_r²SCAN_eV": -0.03, "reference_sites_in_r²SCAN": [{"neighbours": "3 Ga at 2.18 to 2.28 Å", "Bader_charge_e": -0.97}]}, {"line": "Ga 2p", "atom": "Ga2", "which": "the Ga whose bonds the defect changes most, or one of several such, which is on or near a site of its own, 1.4 Å from the nearest part of the defect", "neighbours_in_r²SCAN": "2 O at 1.90 to 1.91 Å, 1 S at 2.23 Å and 1 Ga at 2.53 Å", "Bader_charge_in_r²SCAN_e": 1.13, "against": "the line of Ga on the same kind of site in the perfect crystal", "shift_eV": {"r²SCAN": -0.29, "HSE06": -0.31, "PBEsol": -0.27}, "shift_from_the_mean_line_of_all_its_sites_eV": {"r²SCAN": -0.25, "HSE06": -0.27, "PBEsol": -0.21}, "agreement_between_methods": "The three methods agree on the sign. They span 0.04 eV, or 14% of their mean size.", "parts_in_r²SCAN_eV": {"initial_state": 0.41, "screening": -0.7}, "alignment_and_images_included_in_r²SCAN_eV": 0.04, "reference_sites_in_r²SCAN": [{"is_this_atom's": true, "share": 0.5, "neighbours": "4 O at 1.84 to 1.87 Å", "Bader_charge_e": 1.91, "shift_from_the_mean_eV": 0.04}, {"share": 0.5, "neighbours": "6 O at 1.94 to 2.08 Å", "Bader_charge_e": 2.0, "shift_from_the_mean_eV": -0.04}]}, {"line": "O 1s", "atom": "O8", "which": "of the O at and around the defect, the one with the largest initial-state shift, which is on or near a site of its own, 2.8 Å from the nearest part of the defect", "neighbours_in_r²SCAN": "3 Ga at 1.84 to 1.96 Å", "Bader_charge_in_r²SCAN_e": -1.29, "against": "the line of O on the same kind of site in the perfect crystal", "shift_eV": {"r²SCAN": 0.17, "HSE06": 0.18, "PBEsol": 0.16}, "shift_from_the_mean_line_of_all_its_sites_eV": {"r²SCAN": -0.06, "HSE06": -0.05, "PBEsol": -0.06}, "agreement_between_methods": "The three methods agree on the sign. They span 0.02 eV, or 12% of their mean size.", "parts_in_r²SCAN_eV": {"initial_state": 0.3, "screening": -0.13}, "alignment_and_images_included_in_r²SCAN_eV": 0.04, "reference_sites_in_r²SCAN": [{"share": 0.33, "neighbours": "4 Ga at 1.87 to 2.08 Å", "Bader_charge_e": -1.31, "shift_from_the_mean_eV": 0.1}, {"share": 0.33, "neighbours": "3 Ga at 1.84 to 1.94 Å", "Bader_charge_e": -1.3, "shift_from_the_mean_eV": 0.12}, {"is_this_atom's": true, "share": 0.33, "neighbours": "3 Ga at 1.84 to 1.94 Å", "Bader_charge_e": -1.3, "shift_from_the_mean_eV": -0.22}]}], "structure_in_r²SCAN": {"shape": "One S lies 0.42 Å from a 3-fold site of O, with 3 Ga at 2.23 to 2.27 Å and 4 O at 2.84 to 2.87 Å. A 3-fold site of O is empty, 3.09 Å from the S. Of the host's other atoms, these have drawn together: Ga–Ga from 3.04 to 2.53 Å. The empty site of O is of kind 2 of 3, which has 3 Ga at 1.84 to 1.94 Å in the perfect crystal. The site of O that holds S is of kind 3 of 3, which has 3 Ga at 1.84 to 1.94 Å in the perfect crystal.", "largest_force_eV_per_Å": 0.03, "triplet_above_the_closed_shell_at_this_structure_and_k_point_eV": 3.07, "nearest_and_most_shifted_atoms": {"columns": "atom, x, y and z (Å from the defect's middle), Bader charge (e), and initial-state shift (eV; Ga 2p, O 1s and S 2p) from its own site in the perfect crystal, or for one of the defect's own atoms from its reference", "rows": ["S1 0.929 -0.768 0.964 -0.97 -0.22", "Ga2 -0.134 -0.441 -0.972 +1.13 +0.41", "Ga3 -0.012 2.067 -0.701 +1.40 +0.22", "Ga4 -2.963 0.774 -1.339 +1.87 +0.53", "Ga5 0.177 0.861 2.349 +1.89 +0.08", "Ga6 0.142 -2.372 2.364 +1.89 +0.12", "O7 -0.352 0.759 -3.653 -1.31 +0.15", "O8 -3.134 -0.710 -0.146 -1.29 +0.30", "O9 -3.147 2.252 -0.144 -1.29 +0.28", "O10 3.036 -2.300 -0.164 -1.29 -0.19", "O11 2.091 -2.333 3.036 -1.31 -0.15", "O12 3.035 0.799 -0.162 -1.29 -0.18", "O13 2.111 0.832 3.032 -1.31 -0.16", "O14 -2.675 -0.704 -2.704 -1.31 +0.21", "O15 -2.683 2.249 -2.695 -1.30 +0.22", "O16 0.015 -0.758 3.710 -1.31 -0.05", "O17 1.397 2.277 -1.988 -1.30 -0.22", "O18 1.406 -0.728 -2.071 -1.30 -0.22"]}, "references": {"S_O(0)": "One S lies 0.43 Å from a 3-fold site of O, with 3 Ga at 2.18 to 2.28 Å. The site of O that holds S is of kind 3 of 3, which has 3 Ga at 1.84 to 1.94 Å in the perfect crystal."}, "primitive_cell_Å": ["0.0000 3.0398 0.0000", "-1.3888 0.0000 5.6410", "6.1283 -1.5199 0.0022"], "supercell_matrix": [[-2, -2, -1], [-4, 1, 0], [1, -1, -2]], "nearest_image_Å": 12.6}, "run_times": ["r²SCAN relaxation in VASP, with core levels and a triplet's single point, 2 runs (169 to 170 atoms): 1,319 to 1,974 s each on 16 vCPUs (AMD EPYC).", "r²SCAN relaxation of the perfect cell in VASP, with core levels (170 atoms): 1,010 s on 16 vCPUs (AMD EPYC).", "r²SCAN single point in VASP, and its Bader charges in critic2, 3 runs (169 to 170 atoms): 604 to 834 s each on 16 vCPUs (AMD EPYC).", "r²SCAN single points without a core hole and with each, in VASP, from a semilocal warm-up, 4 runs (169 to 170 atoms): 945 to 2,180 s each on 16 vCPUs (AMD EPYC, Intel Xeon).", "HSE06 single point without a core hole, in VASP, from a semilocal warm-up, 3 runs (169 to 170 atoms): 2,408 to 3,185 s each on 16 vCPUs (AMD EPYC).", "HSE06 single point with a core hole, in VASP, from a semilocal warm-up, 9 runs (169 to 170 atoms): 2,048 to 3,537 s each on 16 vCPUs (AMD EPYC, Intel Xeon).", "PBEsol single points without a core hole and with each, in VASP, from a semilocal warm-up, 4 runs (169 to 170 atoms): 679 to 1,049 s each on 16 vCPUs (AMD EPYC).", "PBEsol single point without a core hole, in VASP, from a semilocal warm-up (170 atoms): 371 s on 16 vCPUs (AMD EPYC)."]}